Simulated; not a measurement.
{"formula": "HfS", "space_group": "I4_1md", "property": "Raman spectrum", "method": {"name": "harmonic modes at Γ, from force constants, Born charges and Raman tensors by perturbation theory in r²SCAN, with Placzek's formula for a powder's areas at 532 nm and 300 K, off resonance", "program": "The DFT code, with our own scripts for the modes, their symmetries and their areas", "known_error": "In our tests on 40 insulators, half of 110 measured Raman lines were met within 1.4%, and nine in ten within 7%."}, "notes": ["Strongest means of largest area. Widths aren't calculated, and a narrow line may stand taller.", "Only a few kinds of bond are examined in naming a mode's motion, so it may also stretch others.", "Polar modes are given at their transverse frequencies, with only the Raman area that is scattered within about 15 cm⁻¹ of those. Their longitudinal and oblique waves scatter at other frequencies, and are left out of the lines, the total and the shares.", "The values leave out spin–orbit coupling.", "The remaining notes are on the crystal's structure and ground state.", "With spin–orbit coupling a gap in r²SCAN is usually too narrow, so it needn't be nearer the real one than the gap without."], "caution": "Some of these results are doubtful; see the notes after them.", "structure": {"cell": {"a": 3.398, "c": 11.848}, "sites": [["Hf", "4a", 0, 0, 0], ["S", "4a", 0, 0, 0.4166]], "relaxed_in": "r²SCAN", "starting_structure": "a calculated one from the Alexandria database"}, "values": {"lines_allowed_by_symmetry": 6, "strongest_line_cm-1": null, "strongest_line_percent_of_area": null, "strongest_line_efficiency_1e-9_per_cm_per_sr": null, "total_efficiency_1e-9_per_cm_per_sr": null, "lines": [{"frequency_cm-1": 125, "symmetry": "E", "area_percent_of_strongest": null, "kinetic_energy_and_motion": "Hf 94%"}, {"frequency_cm-1": 168, "symmetry": "B1", "area_percent_of_strongest": null, "kinetic_energy_and_motion": "Hf 100%"}, {"frequency_cm-1": 301, "symmetry": "E", "area_percent_of_strongest": null, "kinetic_energy_and_motion": "S 88%; stretches Hf–S"}, {"frequency_cm-1": 315, "symmetry": "E", "area_percent_of_strongest": null, "kinetic_energy_and_motion": "S 91%; stretches Hf–S"}, {"frequency_cm-1": 323, "symmetry": "A1", "area_percent_of_strongest": null, "kinetic_energy_and_motion": "S 85%, Hf 15%; stretches Hf–S"}, {"frequency_cm-1": 361, "symmetry": "B1", "area_percent_of_strongest": null, "kinetic_energy_and_motion": "S 100%"}], "optical_modes_by_where_symmetry_allows_them": {"Raman": "2B1", "Raman and infrared": "A1 + 3E"}, "mean_electronic_permittivity": null}, "ground_state": {"method": "r²SCAN", "program": "dft", "energy_above_hull_meV_per_atom": 26, "magnetic_order": "none"}, "notes_on_the_results": {"notes": ["In r²SCAN the crystal has almost no gap, so any laser would be in resonance.", "In r²SCAN the least direct gap is only 0.19 eV, under our limit of 0.3 eV, below which the response to a field may not be converged.", "In r²SCAN the least direct gap is only 0.19 eV, under our limit of 0.7 eV, below which a response of third order depends strongly on the gap, and may not be converged. So the lines' areas, the permittivity and any longitudinal frequency are unsettled, and nothing that rests on them counts as a value.", "By the unsettled areas, the line of largest area, at 361 cm⁻¹ and of symmetry B1, has an efficiency of 313602 × 10⁻⁹ per cm and steradian, and 84% of the area of all the transverse lines. Together, they have 375286 × 10⁻⁹ per cm and steradian.", "In the vibration at 361 cm⁻¹, with the largest move of an atom taken as 0.1 Å, the first-order changes of length include −0.08 to +0.08 Å for Hf–S (2.60 Å long).", "With a least direct gap of only 0.19 eV in r²SCAN, the Raman strengths are rough, and in our test a gap of 1.2 eV gave ZnO the wrong strongest line. They grow fast as a gap narrows, so any error in the gap shows in them, and a laser of 2.33 eV that is near the real gap, or above it, gives other strengths, by resonance.", "A separate calculation of its harmonic spectrum, by frozen waves, found no imaginary mode at its own wavevectors.", "The remaining notes are on the crystal's structure and ground state.", "The crystal lies 26 meV per atom above another structure of this formula, one from the Materials Project in space group P-6m2.", "In r²SCAN, a gap as narrow as this crystal's is often half the real one, or less."]}, "run_times": {"this_property": ["r²SCAN DFPT Γ-point phonons with their ground state (4 atoms, 512 k-points): 12 s on 16 vCPUs (Intel Xeon).", "r²SCAN DFPT Γ-point phonons, permittivity and Born charges with their ground state (4 atoms, 512 k-points, further k-points of its own for the field's response): 30 s on 16 vCPUs (Intel Xeon).", "r²SCAN DFPT Raman tensors and χ⁽²⁾ with their ground state (4 atoms, 7×7×7 k-mesh, 13×13×13 k-mesh for the density and further k-points of its own for the field's response): 2.5 min on 16 vCPUs (Intel Xeon).", "Together these used 52 vCPU-minutes."]}}